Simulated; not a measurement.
{"formula": "Sc2Ir12Si7", "space_group": "P-6", "property": "optical response and colour of a metal", "method": {"name": "r²SCAN", "program": "dft", "known_error": "In our tests on 21 metals, its reflectance near 633 nm missed the measured one by 4 percentage points in the median, but by 19 to 28 in copper, TiN and AuAl₂, and in an earlier test by 38 in VN."}, "notes": ["The spectrum is that of independent particles, without local fields or spin–orbit coupling. The free electrons' damping isn't calculated, but taken as 0.1 eV. The transitions between bands are smeared by 0.1 eV, and their lifetimes, which would smooth peaks and dips, are left out.", "A reflectance is a flat surface's at normal incidence, and the colour is that of its mirror reflection in daylight. They and ε are means over polarisations. The film is free-standing and has that mean ε, and the sunlight is AM1.5G. The sphere is far smaller than the wavelength, and a value for a range is a mean over photon energy.", "The lowest plasmon is taken as the first energy at which ε₁ rises through zero with an ε₂ under 2, or under 5 if that zero is sharp. The strongest peak of energy loss can lie far higher. Over 8 eV ε₁ often grazes zero, so the plasmon can be many eV wide, and another zero could have counted. Its energy hasn't been tested against measurement."], "values": {"unscreened_plasma_energy_of_free_electrons_eV": 1.97, "least_unscreened_plasma_energy_over_polarisations_eV": 1.37, "polarisation_of_plasmon_and_onset": "along c", "lowest_plasmon_eV": 23.19, "interband_onset_eV": null, "reflectance_percent": {"450 nm": 50, "550 nm": 53, "633 nm": 53, "650 nm": 54}, "permittivity_at_633_nm": {"ε1": 6.6, "ε2": 25}, "interband_ε2": {"0.5 eV": 41, "0.75 eV": 32, "1 eV": 26, "1.25 eV": 31, "1.5 eV": 33, "2 eV": 24, "3 eV": 16, "5 eV": 9.0}, "colour_CIELAB": {"L*": 78, "a*": -1, "b*": 3, "C*": 3}, "sunlight_absorbed_by_an_opaque_piece_percent": 46, "daylight_through_a_10_nm_film_percent": 19, "width_of_hyperbolic_range_eV": 0.0, "absorption_of_a_small_sphere_in_water_um2_per_um3": {"400 to 700 nm": 12, "700 to 1350 nm": 3.3}, "mean_interband_ε2_from_800_to_2500_nm": 32}, "structure": {"cell": {"a": 9.644, "c": 3.806}, "sites": [["Sc", "1a", 0, 0, 0], ["Sc", "1d", "1/3", "2/3", 0.5], ["Ir", "3j", 0.1123, 0.4017, 0], ["Ir", "3j", 0.3947, 0.212, 0], ["Ir", "3k", 0.0487, 0.778, 0.5], ["Ir", "3k", 0.5273, 0.0829, 0.5], ["Si", "1e", "2/3", "1/3", 0], ["Si", "3j", 0.0751, 0.6241, 0], ["Si", "3k", 0.2577, 0.0412, 0.5]], "relaxed_in": "r²SCAN", "starting_structure": "a calculated one from the Alexandria database"}, "ground_state": {"method": "r²SCAN", "program": "dft", "energy_above_hull_meV_per_atom": 0, "magnetic_order": "none"}, "notes_on_the_results": {"notes": ["The free electrons' plasma energy is 1.97 eV (1.4 across c and 2.8 along c). The plasmon is given for light polarised along c, where the crystal conducts best. That polarisation's ε₁ first rises through zero at 0.41 eV, but with an ε₂ of 30 that is too damped to count as a plasmon. The lowest zero that is sharp, or has little loss, is the plasmon at 23.19 eV.", "Up to 8 eV, the mean ε₂ of the transitions between bands has a local peak of 33 at 1.5 eV. For light polarised along c, the ε₂ of the transitions between bands is already over 1 at 0.3 eV, the lowest energy that is looked at, so no onset is given. A clear window, in which it stays under 1 just above the plasmon, is looked for only where the plasmon lies under 5 eV.", "At 633 nm, depending on the polarisation, it reflects 55% across c and 49% along c, a contrast of 6 points.", "The absorption of a small sphere of it in water has no strong, clear peak between 0.5 and 5 eV, but rises to 46 μm² per μm³ by 5 eV. The sphere's plasmon needs ε₁ near −3.5 and a small ε₂.", "From 5.41 eV to 5.67 eV, ε₁ is negative for one polarisation and positive for another, and that is the widest of several such stretches. But to count as hyperbolic it has to be larger in size than ε₂ in both, and no such range is 0.05 eV wide. Within that stretch it comes nearest at 5.56 eV, where ε is 1.7 + 9.2i across c and −0.65 + 8.6i along c."]}, "run_times": {"this_property": ["r²SCAN single point with independent-particle optics (21 atoms, 300 k-points, 292 bands, k·p interpolation between the k-points): 1.7 min on 16 vCPUs (AMD EPYC)."]}}